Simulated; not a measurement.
{"formula": "Sc2ZrRh3", "space_group": "Cmmm", "property": "Bader charges", "method": {"name": "r²SCAN, with Bader's analysis of the density", "program": "our DFT code", "known_error": "In our tests on over 100 crystals, our DFT code's and VASP's mean charges of an element differed by 0.01 e in the median, and by about 0.3 e at most, in perchlorates, where our DFT code's match a calculation with all the electrons."}, "notes": ["Sites are numbered by element in the order of the structure's list, and are given only where an element's atoms differ by 0.05 e or more.", "A Bader charge is not an oxidation state: in a salt it's usually smaller, and in an alloy it also counts how the atoms share the space.", "Our own script averages the atoms' charges, and gives any maximum of the density on a bond between two like atoms of a non-metal or metalloid to those atoms.", "Electrons between the atoms, as in an electride, count as an atom's unless the density has a maximum there."], "structure": {"cell": {"a": 4.587, "b": 13.765, "c": 3.23}, "sites": [["Sc", "4i", 0, 0.3311, 0], ["Zr", "2a", 0, 0, 0], ["Rh", "2c", 0.5, 0, 0.5], ["Rh", "4j", 0, 0.1646, 0.5]], "relaxed_in": "r²SCAN", "starting_structure": "a calculated one from the Alexandria database"}, "values": {"mean_charges_e": {"Sc": 1.58, "Zr": 1.61, "Rh": -1.59}, "charges_of_unlike_sites_e": {"Rh1": -1.56, "Rh2": -1.61}, "mean_basin_volumes_Å3": {"Sc": 10.2, "Zr": 13.1, "Rh": 22.8}}, "ground_state": {"method": "r²SCAN", "program": "our DFT code", "energy_above_hull_meV_per_atom": 21, "magnetic_order": "none"}, "run_times": {"this_property": ["Our DFT code, r²SCAN single point with Bader charges (6 atoms, 864 k-points): 25 s on 4 vCPUs (AMD EPYC)."]}}